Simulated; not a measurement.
{"formula": "Na2MnGeF6", "space_group": "R3", "property": "electric field gradients and quadrupole couplings", "method": {"name": "r²SCAN+U (U = 1.7 eV on Mn)", "program": "dft", "known_error": "In our tests on 74 crystals, none a known magnet or with a U, 83 quadrupole couplings lay typically 10% from the measured ones, but small ones can be far off, and in four salts with nearly degenerate d orbitals Fe's Mössbauer splittings were mostly 1.6 to 3 times too large."}, "notes": ["The gradients are for atoms at rest. Vzz is the tensor's principal value of largest size. A coupling is the size of eQVzz/h, for the isotope's tabulated quadrupole moment Q (Stone, IAEA, INDC(NDS)-0833, 2021). A site's number counts its element's sites in the structure's order.", "The gradients are those of the magnetic state, whose order, uneven filling of the orbitals or slight distortion can give a site a gradient or an asymmetry that the structure's symmetry forbids. Where it makes a site's atoms differ, the largest is given. An NQR line leaves out the hyperfine field of that order, which would split it.", "The remaining notes are on the crystal's structure and ground state.", "In our tests on five chlorides and bromides, the gap in r²SCAN with a U was up to 1.5 eV too narrow. We have tested no fluoride, whose gap may be several eV too narrow.", "r²SCAN+U can choose the wrong magnetic order, or give one to a crystal that really has none."], "caution": "The crystal's structure or ground state is in some doubt; see the notes after the results.", "values": {"sites": {"Na1": {"Vzz_1e21_V_per_m2": 1.03, "asymmetry": 0.0, "Vzz_axis": "along c", "isotope": "23Na", "quadrupole_coupling_size_MHz": 2.59, "highest_NQR_line_MHz": 1.29}, "Na2": {"Vzz_1e21_V_per_m2": 0.45, "asymmetry": 0.0, "Vzz_axis": "along c", "isotope": "23Na", "quadrupole_coupling_size_MHz": 1.13, "highest_NQR_line_MHz": 0.565}, "Mn": {"Vzz_1e21_V_per_m2": 0.03, "asymmetry": 0.0, "isotope": "55Mn", "quadrupole_coupling_size_MHz": 0.238, "highest_NQR_line_MHz": 0.071}, "Ge": {"Vzz_1e21_V_per_m2": -1.4, "asymmetry": 0.0, "isotope": "73Ge", "quadrupole_coupling_size_MHz": 6.63, "highest_NQR_line_MHz": 1.1}, "F1": {"Vzz_1e21_V_per_m2": 7.08, "asymmetry": 0.27}, "F2": {"Vzz_1e21_V_per_m2": 4.45, "asymmetry": 0.2}}}, "structure": {"cell": {"a": 5.734, "c": 14.333}, "sites": [["Na", "3a", 0, 0, 0], ["Na", "3a", 0, 0, 0.5012], ["Mn", "3a", 0, 0, 0.716], ["Ge", "3a", 0, 0, 0.2179], ["F", "9b", 0.0661, 0.7073, 0.7877], ["F", "9b", 0.0549, 0.3871, 0.2858]], "relaxed_in": "r²SCAN+U (U = 1.7 eV on Mn)", "starting_structure": "a calculated one from the Alexandria database"}, "ground_state": {"method": "r²SCAN+U", "program": "dft", "energy_above_hull_meV_per_atom": 143, "magnetic_order": "ferromagnetic", "kind_of_order_is_decided_in_this_method": false}, "notes_on_the_results": {"notes": ["The remaining notes are on the crystal's structure and ground state.", "The magnetic order is undecided, since the lowest states are too close to rank with confidence.", "The gap depends on the order: in r²SCAN+U and on the same k-points, another state, with opposed spins and no net moment, has a gap that is 0.43 eV wider."]}, "run_times": {"this_property": ["r²SCAN+U single point with electric field gradients (10 atoms, 400 k-points, spin-polarised): 28 s on 16 vCPUs (Intel Xeon)."]}}